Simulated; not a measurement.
{"formula": "Ti8In4BN3", "space_group": "P-3m1", "property": "plasma frequency and Fermi velocity", "method": {"name": "r²SCAN", "program": "The DFT code and BoltzTraP2 26.3.1", "known_error": "In our tests on 28 metals, its plasma frequencies missed the measured ones by 13% in the median and were mostly too high, most of all in the magnets Fe and FeSn, at 1.7 and 2.6 times the measured."}, "notes": ["BoltzTraP2 interpolated the bands from 654 irreducible k-points. The sums over the Fermi surface are at 300 K, without spin–orbit coupling. The plasma frequency is Drude's, unscreened. All electrons are taken to have one mean free path λ, which isn't calculated. Correlations that make electrons heavier are left out."], "structure": {"cell": {"a": 3.125, "c": 28.003}, "sites": [["Ti", "2d", "1/3", "2/3", 0.0426], ["Ti", "2d", "1/3", "2/3", 0.2153], ["Ti", "2d", "1/3", "2/3", 0.5383], ["Ti", "2d", "1/3", "2/3", 0.708], ["In", "2d", "1/3", "2/3", 0.3768], ["In", "2d", "1/3", "2/3", 0.8704], ["B", "1a", 0, 0, 0], ["N", "1b", 0, 0, 0.5], ["N", "2c", 0, 0, 0.2534]], "relaxed_in": "r²SCAN", "starting_structure": "a calculated one, made by putting other elements into a structure from the Materials Project or the Crystallography Open Database and relaxing it with the learned potential PET-OMat"}, "values": {"plasma_frequency_eV": 2.73, "rms_fermi_velocity_1e5_m_per_s": 2.68, "resistivity_times_mean_free_path_1e-16_ohm_m2": 20.2, "lowest_plasma_frequency_eV": 2.09, "highest_plasma_frequency_eV": 3.0, "resistivity_times_mean_free_path_along_best_axis_1e-16_ohm_m2": 16.0, "resistivity_times_mean_free_path_along_worst_axis_1e-16_ohm_m2": 42.2}, "ground_state": {"method": "r²SCAN", "program": "dft", "energy_above_hull_meV_per_atom": 37, "magnetic_order": "none"}, "notes_on_the_results": {"notes": ["The plasma frequency is 3.00 eV in the ab plane and 2.09 along c, with a root mean square of 2.73. On their own k-mesh, these sums have 0.59 states per eV and atom at the Fermi level.", "The resistivity times λ is 16.0 × 10⁻¹⁶ Ω m² in the ab plane and 42.2 along c, with a harmonic mean of 20.2."]}, "run_times": {"this_property": ["r²SCAN single point with band energies, 7 runs (16 atoms, 225 k-points): from 10 s (bands at 48 k-points) to 46 s (bands at 654 k-points) on 16 vCPUs (AMD EPYC), summing to 3.0 min.", "BoltzTraP2, band interpolation and Boltzmann transport, 4 runs (16 atoms, 13 bands): from 3 s (48 irreducible k-points) to 5 s (654 irreducible k-points) on 4 vCPUs (Intel Xeon), summing to 16 s.", "Together these used 50 vCPU-minutes."]}}